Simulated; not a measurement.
{"material": "amorphous SiO₂/largely crystalline HfO₂ with an oxide layer of 50% B and 50% Bi", "family": "dipole layers between amorphous silica and largely crystalline hafnia", "design": {"dopant": "Bi", "codopant": "B", "share": 50}, "added_cations_1e14_per_cm2": {"B": 3.63, "Bi": 3.63}, "method": "Learned potentials made this structure. NEP89 quenched the two films, and PET-MAD relaxed them, and then, with every mass set to 25 u, melted the middle of the stack at 5000 K, held it at 3200 K for 4.5 ps, cooled it to 1400 K in 9 ps and then to 100 K, and relaxed it. r²SCAN at 500 eV (PAW, Γ point, dipole correction) then relaxed it for up to 12 steps, towards 0.12 eV/Å. Atoms tagged 0 stayed where the potentials put them, and those tagged 2 moved as one body. The undoped stacks' and crystalline oxides' values were calculated beforehand in the DFT code, with the same PAW files. A threshold shift is the vacuum step of a blank, which is the same stack with a layer of HfO₂, less this stack's.", "check_against_measurements": "This method missed its check: for six elements, differences between mean shifts were 0.32 V off, where 0.25 was allowed and predicting no change gives 0.44. That supports a large change's direction, and not its size. The other quantities are unchecked. No measured shift was compared for B. No measured shift was compared for Bi.", "limits": "There is no silicon channel, gate metal or fixed charge, and the layer was put at the interface by hand. The potentials have no explicit long-range electrostatics. PET-MAD's energies favour large dipoles more than r²SCAN's do, so it probably exaggerates differences between layers. The slab's free faces can set its gap. The melt's height is fixed by an assumed volume for each oxide, which the added thickness mostly repeats.", "note": "This is one small glass. Its step scatters from glass to glass by 0.6 to 1.2 V, depending on the layer, so only the mean of many is a prediction. A state's shares are as the DFT code divides it among the atoms, and another division would give other shares.", "zero_of_the_shifts": "The blank only adds HfO₂ to HfO₂, which should shift nothing, yet its vacuum step lies 0.26 ± 0.05 V from that of the stack with no layer, for an unknown cause. So the zero of these shifts is unsure by about that much, and those from the blank were mostly more negative than the measured ones.", "threshold_shift_of_all_cells_V": {"mean": -0.601, "standard_error": 0.066, "cells": 128, "mean_from_the_stack_with_no_layer": -0.336}, "r2SCAN": {"vacuum_step_hafnia_less_silica_eV": 0.479, "slab_gap_eV": 1.932, "highest_filled_state_shares": {"Si": 0.0, "O": 0.95, "Hf": 0.05, "Bi": 0.0, "B": 0.0}, "lowest_empty_state_shares": {"Si": 0.02, "O": 0.37, "Hf": 0.01, "Bi": 0.6, "B": 0.0}, "threshold_shift_V": -2.262, "largest_force_left_eV_per_angstrom": 0.114, "dopants": {"B": {"effective_coordination_number": 2.98, "oxygen_bond_angstrom": 1.375, "share_of_its_oxygens_on_Si": 0.17, "share_of_its_oxygens_on_Hf": 0.75}, "Bi": {"effective_coordination_number": 3.18, "oxygen_bond_angstrom": 2.12, "share_of_its_oxygens_on_Si": 0.43, "share_of_its_oxygens_on_Hf": 0.57}}, "Si_O_Si_bridges": 43, "oxygens_on_one_Si": 10, "O_O_bonds": 0}, "structure_from_the_learned_potentials": {"cell_angstrom": [10.5, 10.5, 29.0], "elements": "Si Si Si O O Si O Si O O O O O Si O Si O Si O O O Si O O Si O O O O O Si Si Si O Si Si O Si O O O O Si O Si O O O O O Si Si O O O Si Si O O O Si O O Si O O O O O O O O O O Hf O Hf Hf Hf O O Hf O O O O O O Hf Hf O Hf Hf O O Hf Hf O O Hf Hf Hf O O O Hf O Hf O Hf Hf O O O O O Hf O O Hf O O O O O O O O O O Hf O O O O O Hf O O Hf O O O Hf O O O Bi B B Bi Bi B O O O O O O O B O Bi O", "tags": "01111111100001010101110111110010001100111110011111000000000100001001011121112222112112211221212212122121211122121112112211112121121122212122222111111111111111111111", "positions_angstrom": [[6.223, 4.49, 6.444], [5.288, 4.548, 9.11], [8.812, 2.227, 10.666], [5.353, 2.395, 12.537], [0.654, 6.148, 13.05], [2.314, 5.528, 8.937], [1.146, 4.574, 9.414], [9.929, 7.157, 13.386], [2.233, 6.769, 10.107], [4.187, 0.811, 5.793], [7.568, 8.087, 5.895], [6.368, 3.982, 7.972], [7.666, 4.291, 5.696], [7.022, 6.396, 13.087], [9.73, 7.758, 7.376], [4.513, 1.075, 12.018], [4.166, 2.169, 7.987], [3.195, 2.752, 16.414], [9.373, 4.705, 7.63], [10.108, 8.568, 12.586], [3.083, 1.18, 12.747], [2.22, 0.948, 14.131], [4.89, 8.663, 6.248], [7.78, 2.928, 11.72], [5.971, 9.081, 11.608], [5.5, 6.046, 9.711], [4.915, 8.508, 10.529], [7.058, 9.917, 10.742], [3.679, 10.112, 8.087], [10.27, 10.38, 7.104], [7.418, 0.038, 9.268], [9.988, 9.17, 8.117], [6.169, 7.696, 6.704], [6.127, 0.39, 8.269], [5.117, 7.55, 9.263], [6.29, 3.53, 11.809], [9.416, 6.224, 5.346], [9.2, 7.764, 5.841], [9.582, 3.423, 9.928], [6.33, 5.003, 12.507], [0.683, 0.768, 13.77], [2.783, 10.101, 14.865], [2.084, 7.82, 8.771], [8.571, 9.499, 8.794], [10.389, 3.931, 8.643], [3.718, 7.763, 8.459], [7.989, 1.517, 9.472], [9.813, 7.398, 14.982], [1.718, 6.536, 7.775], [0.962, 9.57, 16.374], [9.216, 4.729, 6.0], [3.746, 9.859, 6.467], [6.428, 7.874, 8.327], [5.076, 3.48, 5.838], [2.205, 9.547, 5.926], [0.645, 10.102, 5.77], [0.906, 2.618, 6.101], [0.977, 9.071, 8.738], [0.717, 1.18, 5.298], [5.539, 3.604, 10.373], [3.995, 2.358, 6.367], [5.842, 6.102, 6.406], [2.51, 2.918, 5.975], [4.596, 0.791, 8.75], [4.41, 0.966, 10.366], [0.59, 2.769, 7.721], [10.373, 3.712, 5.424], [2.371, 2.251, 15.093], [10.183, 8.895, 5.075], [6.54, 7.797, 12.377], [5.246, 10.2, 12.53], [3.688, 4.709, 8.686], [9.788, 4.685, 22.103], [4.537, 1.822, 16.564], [9.805, 7.388, 19.814], [9.759, 3.595, 18.213], [1.038, 0.55, 22.396], [6.287, 8.459, 23.492], [2.783, 3.212, 23.495], [6.287, 9.932, 22.103], [1.117, 3.272, 19.966], [9.773, 2.191, 19.781], [6.287, 1.96, 21.91], [1.081, 0.798, 20.241], [6.301, 0.522, 18.419], [4.535, 1.916, 23.868], [1.037, 1.92, 23.868], [4.545, 1.071, 20.309], [6.253, 2.144, 19.717], [9.787, 3.214, 23.495], [2.788, 9.935, 22.109], [1.011, 9.937, 18.586], [6.284, 3.211, 23.494], [8.095, 6.041, 20.126], [1.037, 7.168, 23.868], [9.79, 8.463, 23.497], [0.993, 4.638, 18.445], [2.788, 1.963, 21.909], [8.106, 10.049, 16.436], [4.537, 0.549, 22.394], [4.535, 5.797, 22.388], [8.082, 9.918, 18.638], [6.29, 7.209, 21.906], [4.46, 8.439, 19.531], [8.033, 1.916, 23.866], [3.289, 6.185, 16.214], [7.546, 1.609, 15.118], [2.805, 2.004, 19.705], [8.038, 7.166, 23.862], [1.036, 5.802, 22.392], [6.284, 7.309, 19.744], [1.033, 4.363, 23.921], [8.026, 0.818, 20.237], [1.048, 5.966, 20.119], [5.191, 6.757, 16.431], [4.536, 4.357, 23.916], [0.348, 7.434, 16.658], [4.52, 3.585, 19.539], [9.793, 1.965, 21.911], [2.788, 8.461, 23.495], [2.269, 2.932, 17.743], [7.292, 5.498, 16.6], [7.974, 3.334, 20.009], [2.092, 7.862, 17.94], [8.035, 4.358, 23.917], [8.127, 8.552, 20.137], [9.79, 9.935, 22.108], [3.35, 5.547, 18.423], [9.851, 6.113, 18.137], [6.286, 4.682, 22.103], [2.764, 7.252, 19.737], [6.66, 8.44, 18.139], [4.538, 7.164, 23.861], [2.786, 7.212, 21.908], [9.798, 7.214, 21.909], [6.616, 6.548, 14.609], [8.036, 5.797, 22.39], [6.84, 3.084, 17.84], [2.784, 4.685, 22.106], [8.037, 0.547, 22.395], [4.539, 9.606, 23.92], [8.036, 9.607, 23.92], [1.039, 9.611, 23.925], [7.991, 4.746, 18.457], [9.82, 8.616, 18.122], [2.823, 0.341, 18.41], [9.827, 0.667, 18.419], [9.425, 10.487, 13.127], [4.581, 5.015, 19.231], [1.992, 9.2, 15.545], [2.429, 5.379, 12.555], [6.069, 3.244, 15.933], [7.824, 0.597, 15.818], [3.431, 5.868, 14.165], [1.339, 5.578, 16.595], [1.04, 8.575, 20.105], [4.431, 5.998, 20.374], [3.886, 4.202, 16.096], [9.73, 1.134, 11.395], [5.934, 5.464, 18.805], [6.393, 6.306, 15.95], [8.609, 6.336, 12.854], [4.748, 9.719, 17.762], [2.172, 7.849, 15.404]]}, "structure_after_r2SCAN": {"cell_angstrom": [10.5, 10.5, 29.0], "elements": "Si Si Si O O Si O Si O O O O O Si O Si O Si O O O Si O O Si O O O O O Si Si Si O Si Si O Si O O O O Si O Si O O O O O Si Si O O O Si Si O O O Si O O Si O O O O O O O O O O Hf O Hf Hf Hf O O Hf O O O O O O Hf Hf O Hf Hf O O Hf Hf O O Hf Hf Hf O O O Hf O Hf O Hf Hf O O O O O Hf O O Hf O O O O O O O O O O Hf O O O O O Hf O O Hf O O O Hf O O O Bi B B Bi Bi B O O O O O O O B O Bi O", "tags": "01111111100001010101110111110010001100111110011111000000000100001001011121112222112112211221212212122121211122121112112211112121121122212122222111111111111111111111", "positions_angstrom": [[6.223, 4.49, 6.444], [5.277, 4.558, 9.103], [8.804, 2.217, 10.64], [5.335, 2.399, 12.515], [0.689, 6.109, 12.831], [2.317, 5.538, 8.899], [1.155, 4.583, 9.374], [9.971, 7.106, 13.221], [2.244, 6.767, 10.072], [4.187, 0.811, 5.793], [7.568, 8.087, 5.895], [6.368, 3.982, 7.972], [7.666, 4.291, 5.696], [7.065, 6.396, 13.01], [9.73, 7.758, 7.376], [4.513, 1.068, 12.005], [4.166, 2.169, 7.987], [3.21, 2.669, 16.296], [9.373, 4.705, 7.63], [10.143, 8.534, 12.443], [3.056, 1.158, 12.66], [2.186, 0.889, 14.034], [4.89, 8.663, 6.248], [7.754, 2.911, 11.673], [5.974, 9.093, 11.59], [5.475, 6.055, 9.704], [4.906, 8.531, 10.512], [7.05, 9.951, 10.725], [3.679, 10.112, 8.087], [10.27, 10.38, 7.104], [7.424, 0.055, 9.257], [9.988, 9.17, 8.117], [6.169, 7.696, 6.704], [6.127, 0.39, 8.269], [5.109, 7.562, 9.259], [6.275, 3.528, 11.788], [9.416, 6.224, 5.346], [9.2, 7.764, 5.841], [9.6, 3.418, 9.932], [6.334, 5.002, 12.468], [0.649, 0.762, 13.651], [2.748, 10.012, 14.696], [2.091, 7.823, 8.76], [8.571, 9.499, 8.794], [10.389, 3.931, 8.643], [3.722, 7.778, 8.439], [8.002, 1.538, 9.409], [9.85, 7.32, 14.815], [1.736, 6.556, 7.736], [0.97, 9.45, 16.232], [9.216, 4.729, 6.0], [3.746, 9.859, 6.467], [6.428, 7.874, 8.327], [5.076, 3.48, 5.838], [2.205, 9.547, 5.926], [0.645, 10.102, 5.77], [0.906, 2.618, 6.101], [0.977, 9.071, 8.738], [0.717, 1.18, 5.298], [5.508, 3.61, 10.359], [3.995, 2.358, 6.367], [5.842, 6.102, 6.406], [2.51, 2.918, 5.975], [4.596, 0.791, 8.75], [4.423, 0.965, 10.354], [0.59, 2.769, 7.721], [10.373, 3.712, 5.424], [2.346, 2.179, 14.998], [10.183, 8.895, 5.075], [6.568, 7.798, 12.302], [5.258, 10.205, 12.524], [3.689, 4.719, 8.636], [9.801, 4.576, 21.951], [4.541, 1.729, 16.408], [9.822, 7.273, 19.671], [9.771, 3.463, 18.068], [1.052, 0.441, 22.244], [6.301, 8.35, 23.341], [2.797, 3.103, 23.343], [6.301, 9.823, 21.951], [1.123, 3.165, 19.83], [9.78, 2.073, 19.636], [6.301, 1.851, 21.758], [1.091, 0.688, 20.075], [6.309, 0.389, 18.264], [4.549, 1.806, 23.716], [1.051, 1.811, 23.716], [4.558, 0.956, 20.144], [6.264, 2.021, 19.566], [9.801, 3.105, 23.343], [2.802, 9.826, 21.957], [1.016, 9.837, 18.431], [6.298, 3.102, 23.342], [8.113, 5.935, 19.965], [1.051, 7.059, 23.716], [9.804, 8.354, 23.345], [0.992, 4.514, 18.306], [2.801, 1.854, 21.758], [8.118, 9.941, 16.286], [4.551, 0.44, 22.242], [4.549, 5.688, 22.236], [8.097, 9.794, 18.495], [6.304, 7.1, 21.754], [4.471, 8.333, 19.377], [8.047, 1.807, 23.714], [3.296, 6.114, 16.16], [7.469, 1.458, 14.946], [2.814, 1.886, 19.568], [8.052, 7.057, 23.71], [1.05, 5.693, 22.24], [6.306, 7.192, 19.604], [1.047, 4.254, 23.769], [8.036, 0.712, 20.072], [1.063, 5.858, 19.964], [5.215, 6.645, 16.296], [4.549, 4.248, 23.764], [0.356, 7.305, 16.52], [4.54, 3.47, 19.382], [9.807, 1.856, 21.759], [2.802, 8.352, 23.343], [2.284, 2.824, 17.62], [7.308, 5.365, 16.448], [7.98, 3.228, 19.864], [2.132, 7.694, 17.757], [8.049, 4.249, 23.765], [8.148, 8.448, 20.0], [9.803, 9.826, 21.956], [3.377, 5.43, 18.282], [9.865, 5.992, 17.986], [6.3, 4.573, 21.951], [2.782, 7.133, 19.596], [6.682, 8.308, 17.992], [4.552, 7.055, 23.71], [2.8, 7.103, 21.756], [9.812, 7.105, 21.757], [6.729, 6.605, 14.535], [8.05, 5.688, 22.238], [6.857, 2.957, 17.674], [2.798, 4.576, 21.954], [8.051, 0.438, 22.243], [4.553, 9.496, 23.768], [8.05, 9.498, 23.768], [1.053, 9.502, 23.773], [8.007, 4.621, 18.322], [9.835, 8.497, 17.976], [2.84, 0.212, 18.254], [9.837, 0.555, 18.265], [9.414, 10.405, 13.057], [4.61, 4.899, 19.089], [1.992, 9.088, 15.393], [2.478, 5.284, 12.481], [6.064, 3.16, 15.783], [7.775, 0.477, 15.679], [3.486, 5.771, 14.071], [1.35, 5.454, 16.447], [1.071, 8.459, 19.929], [4.45, 5.884, 20.222], [3.902, 4.115, 15.977], [9.688, 1.089, 11.341], [5.958, 5.347, 18.664], [6.435, 6.231, 15.841], [8.636, 6.307, 12.682], [4.752, 9.598, 17.621], [2.198, 7.744, 15.244]]}, "run_times": ["melt and quench of 2 cells with the learned potential PET-MAD, 64 runs (164 atoms): 2,165 to 8,249 s each on 4 vCPUs (AMD EPYC, Intel Xeon).", "r²SCAN relaxation, 128 runs (164 atoms): 113 to 926 s each on 16 vCPUs (AMD EPYC, Intel Xeon).", "HSE06 single point, 4 runs (164 atoms): 850 to 1,168 s each on 16 vCPUs (Intel Xeon)."]}